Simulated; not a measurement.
{"formula": "TiCoAs", "space_group": "Pnma", "property": "Bader charges", "method": {"name": "r²SCAN, with Bader's analysis of the density", "program": "our DFT code", "known_error": "In our tests on over 100 crystals, our DFT code's and VASP's mean charges of an element differed by 0.01 e in the median, and by about 0.3 e at most, in perchlorates, where our DFT code's match a calculation with all the electrons."}, "notes": ["A Bader charge is not an oxidation state: in a salt it's usually smaller, and in an alloy it also counts how the atoms share the space.", "Our own script averages the atoms' charges, and gives any maximum of the density on a bond between two like atoms of a non-metal or metalloid to those atoms.", "Electrons between the atoms, as in an electride, count as an atom's unless the density has a maximum there.", "The remaining notes are on the crystal's structure and ground state.", "r²SCAN puts the magnetic metals Cr, Fe and Co too low in energy beside many of their compounds, so one that has been made can seem unstable, most of all where that element is among its competing phases."], "values": {"mean_charges_e": {"Ti": 1.4, "Co": -0.28, "As": -1.13}, "mean_basin_volumes_Å3": {"Ti": 10.0, "Co": 12.1, "As": 17.8}}, "structure": {"cell": {"a": 6.2, "b": 3.679, "c": 6.989}, "sites": [["Ti", "4c", 0.0242, 0.25, 0.1846], ["Co", "4c", 0.1362, 0.25, 0.5623], ["As", "4c", 0.2614, 0.25, 0.8803]], "relaxed_in": "r²SCAN", "starting_structure": "a calculated one from the Materials Cloud three-dimensional crystals database, as copied in the data set Massive Atomic Diversity"}, "ground_state": {"method": "r²SCAN", "program": "our DFT code", "energy_above_hull_meV_per_atom": 95, "magnetic_order": "none"}, "notes_on_the_results": {"notes": ["The remaining notes are on the crystal's structure and ground state.", "The crystal lies 95 meV per atom above another structure of this formula, one built by analogy with a form of TiCoSb, in space group F-43m."]}, "run_times": {"this_property": ["Our DFT code, r²SCAN single point with Bader charges (12 atoms, 540 k-points): 42 s on 4 vCPUs (AMD EPYC)."]}}